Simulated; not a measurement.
{"formula": "SrLaSbTe", "space_group": "R3m", "property": "Raman spectrum", "method": {"name": "harmonic modes at Γ, from force constants by displacements in r²SCAN+rVV10, and Born charges and Raman tensors by perturbation theory in r²SCAN, with Placzek's formula for a powder's areas at 532 nm and 300 K, off resonance", "program": "The DFT code, with our own scripts for the modes, their symmetries and their areas", "known_error": "In our tests on 40 insulators, half of 110 measured Raman lines were met within 1.4%, and nine in ten within 7%; the line of largest area was the one that is measured strongest in 8 of 10 crystals (whose spectra we took from memory), and no efficiency was set against a measured one."}, "notes": ["Strongest means of largest area. Widths aren't calculated, and a narrow line may stand taller.", "Only a few kinds of bond are examined in naming a mode's motion, so it may also stretch others.", "Stability away from Γ wasn't calculated.", "The values leave out spin–orbit coupling.", "The remaining notes are on the crystal's structure and ground state.", "Without spin–orbit coupling, a narrow gap in r²SCAN+rVV10 of a compound of Sb, Te, Hg or Tl can be too wide as well as too narrow.", "With spin–orbit coupling a gap in r²SCAN+rVV10 is usually too narrow, so it needn't be nearer the real one than the gap without."], "caution": "Some of these results are doubtful; see the notes after them.", "values": {"lines_allowed_by_symmetry": 6, "strongest_line_cm-1": 146, "strongest_line_percent_of_area": 81, "strongest_line_efficiency_1e-9_per_cm_per_sr": 7500, "total_efficiency_1e-9_per_cm_per_sr": 9200, "lines": [{"frequency_cm-1": 88, "symmetry": "E", "area_percent_of_strongest": 3, "kinetic_energy_and_motion": "Te 42%, La 38%"}, {"frequency_cm-1": 98, "symmetry": "E", "area_percent_of_strongest": 2, "kinetic_energy_and_motion": "Sr 44%, Te 28%"}, {"frequency_cm-1": 112, "symmetry": "A1", "area_percent_of_strongest": 2, "kinetic_energy_and_motion": "Te 73%"}, {"frequency_cm-1": 124, "symmetry": "E", "area_percent_of_strongest": 5, "kinetic_energy_and_motion": "Sb 51%, Sr 26%, La 19%; stretches Sr–Sb and La–Sb"}, {"frequency_cm-1": 130, "symmetry": "A1", "area_percent_of_strongest": 11, "kinetic_energy_and_motion": "Sb 63%, Sr 29%; stretches Sr–Sb and La–Sb"}, {"frequency_cm-1": 146, "symmetry": "A1", "area_percent_of_strongest": 100, "kinetic_energy_and_motion": "La 54%, Sr 43%"}], "optical_modes_by_where_symmetry_allows_them": {"Raman and infrared": "3A1 + 3E"}, "mean_electronic_permittivity": 9.04}, "structure": {"cell": {"a": 4.674, "c": 22.954}, "sites": [["Sr", "3a", 0, 0, 0], ["La", "3a", 0, 0, 0.4928], ["Sb", "3a", 0, 0, 0.7514], ["Te", "3a", 0, 0, 0.2448]], "relaxed_in": "r²SCAN+rVV10", "starting_structure": "a calculated one from the Alexandria database"}, "ground_state": {"method": "r²SCAN+rVV10", "program": "dft", "energy_above_hull_meV_per_atom": 66, "magnetic_order": "none"}, "notes_on_the_results": {"notes": ["In the vibration at 146 cm⁻¹, with the largest move of an atom taken as 0.1 Å, the first-order changes of length include +0.06 Å for La–Sb (3.20 Å long), +0.05 Å for Sr–Sb (3.33 Å long), −0.06 Å for La–Te (3.34 Å long) and −0.06 Å for Sr–Te (3.38 Å long).", "With a least direct gap of only 1.20 eV in r²SCAN+rVV10, the Raman strengths are rough, and in our test a gap of 1.2 eV gave ZnO the wrong strongest line. They grow fast as a gap narrows, so any error in the gap shows in them, and a laser of 2.33 eV that is near the real gap, or above it, gives other strengths, by resonance.", "Polar modes are given at their transverse frequencies, with only the Raman area that is scattered within about 15 cm⁻¹ of those. Their longitudinal and oblique waves scatter at other frequencies, up to 169 cm⁻¹, and are left out of the lines, the total and the shares."]}, "run_times": {"this_property": ["r²SCAN+rVV10 finite-difference Γ-point phonons with their ground state (4 atoms, 196 k-points): 24 s on 16 vCPUs (AMD EPYC).", "r²SCAN DFPT permittivity and Born charges with their ground state (4 atoms, 196 k-points, further k-points of its own for the field's response): 37 s on 4 vCPUs (AMD EPYC).", "r²SCAN DFPT Raman tensors and χ⁽²⁾ with their ground state (4 atoms, 5×5×5 k-mesh, 10×10×10 k-mesh for the density and further k-points of its own for the field's response): 4.5 min on 16 vCPUs (Intel Xeon).", "Together these used 81 vCPU-minutes."]}}